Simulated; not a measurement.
{"material": "amorphous Al₀.₉Hf₀.₁O₁.₁₃N₀.₂₈ on Si", "family": "amorphous insulators on silicon, germanium and other cubic channels", "design": {"channel": "Si", "host": "Al", "guest": "Hf", "share": 0.1, "nitrogen": 0.2}, "what": "one periodic stack of amorphous Al₀.₉Hf₀.₁O₁.₁₃N₀.₂₈ and Si(001), with two interfaces", "formula": "Al51Hf6N19O76Si88", "method": "A stack is periodic, with two abrupt interfaces on Si(001), and has no native oxide, interlayer, hydrogen or fixed charge. The insulator has just enough extra anions to take the electrons of the faces' cut bonds. The insulator was melted and quenched between the faces by the learned potential PET-MAD, with every mass set to 25 u, under restraints that keep the channel whole, its back bonds free of anions, the anions apart and the film unpolarised. Then r²SCAN relaxed it for up to about eight steps at one k-point, with the channel's inner planes held, and lined up the two sides by the potentials at their atoms. The insulator's edges are medians over 6 cells of the glass alone, which PET-MAD quenched and r²SCAN relaxed. They are from PBE0 with 1/ε∞ of exact exchange, in one snapshot of PET-MAD's zero-point and 300 K vibrations. The channel's edges are HSE06's at r²SCAN's lattice, with the valence edge raised as spin–orbit coupling raises r²SCAN's. The code is our DFT code, but for the channel's lattice and spin–orbit shift and the glass's ε∞, which are VASP's.", "check_against_measurements": {"summary": "This method failed its check, against internal photoemission from one group on 12 channels and photoemission from seven groups on silicon. Between channels, a change in the insulator's conduction edge over the channel's valence edge was 0.68 eV off (root mean square), where 0.5 was allowed and predicting no change gives 0.70. A change of insulator was 0.69 eV off for electrons, against 0.64, and 0.87 for holes, against 0.92. Without silica, both were about twice as far off as predicting no change. Against internal photoemission, the conduction edges of insulators other than silica lay 0.5 eV too low on silicon, on average, and 0.5 eV too high on germanium. Barriers for holes were 0.7 eV too high on average, and Al₂O₃'s and HfO₂'s on silicon 0.9 to 2.3 eV too high. Nine of the alloy channels weren't compared, SiGe among them. The channel's gap, which the barrier for electrons subtracts, is unchecked, as are the density, the permittivity and the bonds.", "properties": {}}, "caveats": ["The potential feels no long-range field, and it sets where the ions near the interface end up, and so the interface's dipole. Melting eight pairs again in r²SCAN moved their mean barriers by up to 0.7 eV, and the standard errors leave that out.", "A stack has a gap if r²SCAN gives it over 0.3 eV at its one k-point. The others are averaged in, and the mean is unsound if they are the majority.", "By our own rule, a cell is partly crystallised if its cations' strongest Bragg peak is over half a perfect crystal's. Glassy ones have 0.15 to 0.4 of it, and some lie between.", "The hybrid's gaps of these glasses can miss those of real films by about 2 eV either way. Silica's is 9.9 eV against a measured 8.9 (Afanas'ev and Stesmans, 2000)."], "why_null": "On silicon, melts by this potential put the conduction edges of Al₂O₃, AlN and ZrO₂ 0.9 to 1.7 eV below those from internal photoemission, so such melts' barriers are left null where the cations are mostly Al or mostly Zr.", "against_photoemission": "This very pair wasn't compared. In the check's Al₂O₃ on Si, the insulator's conduction edge over the channel's valence edge is 1.37 eV below the median of 4 series of measurements (whose values span 0.6 eV), and the barrier for holes is 1.87 eV above the median of 6 series of measurements (whose values span 1.0 eV). Nitrogen moves the valence edge, and this design may miss by another amount.", "this_stack": {"electron_barrier_ev": null, "hole_barrier_ev": null, "r2scan_gap_at_one_k_point_ev": 0.533}, "mean_of_all_stacks": {"electron_barrier_ev": null, "hole_barrier_ev": null, "percent_with_a_gap": 100.0}, "partly_crystallised": false, "strongest_bragg_peak_of_the_cations": 0.157, "mean_atom_of_the_channel_faces": {"bonds_to_insulator_anions": 2.0, "bonds_to_insulator_cations": 0.062, "bonds_along_the_face": 0.0, "share_with_under_four_bonds": 0.0}, "largest_force_left_ev_angstrom": 0.045, "quench_ps": 13.8, "structure_from_learned_potential": {"lattice_angstrom": [[10.88, 0.0, 0.0], [0.0, 10.88, 0.0], [0.0, 0.0, 31.096]], "sites_fractional": [["Si", 0.9721, 0.976, 0.4321], ["Si", 0.2803, 0.279, 0.4471], ["Si", 0.0118, 0.5315, 0.4359], ["Si", 0.2349, 0.7194, 0.4457], ["Si", 0.5068, 0.0283, 0.4391], ["Si", 0.7242, 0.2203, 0.4395], ["Si", 0.4979, 0.4743, 0.4403], ["Si", 0.7608, 0.7814, 0.4415], ["Si", 0.1257, 0.3764, 0.3996], ["Si", 0.3703, 0.1359, 0.3956], ["Si", 0.1301, 0.867, 0.3972], ["Si", 0.38, 0.6199, 0.3988], ["Si", 0.6263, 0.3666, 0.3936], ["Si", 0.8661, 0.1215, 0.3919], ["Si", 0.6176, 0.8817, 0.3963], ["Si", 0.868, 0.637, 0.3944], ["Si", 0.0014, 0.2508, 0.3525], ["Si", 0.2486, 0.0006, 0.3527], ["Si", 0.0017, 0.7516, 0.3502], ["Si", 0.2513, 0.499, 0.3526], ["Si", 0.4982, 0.25, 0.3493], ["Si", 0.7436, 0.997, 0.349], ["Si", 0.4981, 0.7491, 0.3526], ["Si", 0.75, 0.5005, 0.3515], ["Si", 0.125, 0.125, 0.3061], ["Si", 0.375, 0.375, 0.3061], ["Si", 0.125, 0.625, 0.3061], ["Si", 0.375, 0.875, 0.3061], ["Si", 0.625, 0.125, 0.3061], ["Si", 0.875, 0.375, 0.3061], ["Si", 0.625, 0.625, 0.3061], ["Si", 0.875, 0.875, 0.3061], ["Si", 0.0, 0.0, 0.2624], ["Si", 0.25, 0.25, 0.2624], ["Si", 0.0, 0.5, 0.2624], ["Si", 0.25, 0.75, 0.2624], ["Si", 0.5, 0.0, 0.2624], ["Si", 0.75, 0.25, 0.2624], ["Si", 0.5, 0.5, 0.2624], ["Si", 0.75, 0.75, 0.2624], ["Si", 0.125, 0.375, 0.2187], ["Si", 0.375, 0.125, 0.2187], ["Si", 0.125, 0.875, 0.2187], ["Si", 0.375, 0.625, 0.2187], ["Si", 0.625, 0.375, 0.2187], ["Si", 0.875, 0.125, 0.2187], ["Si", 0.625, 0.875, 0.2187], ["Si", 0.875, 0.625, 0.2187], ["Si", 0.0, 0.25, 0.1749], ["Si", 0.25, 0.0, 0.1749], ["Si", 0.0, 0.75, 0.1749], ["Si", 0.25, 0.5, 0.1749], ["Si", 0.5, 0.25, 0.1749], ["Si", 0.75, 0.0, 0.1749], ["Si", 0.5, 0.75, 0.1749], ["Si", 0.75, 0.5, 0.1749], ["Si", 0.125, 0.125, 0.1312], ["Si", 0.375, 0.375, 0.1312], ["Si", 0.125, 0.625, 0.1312], ["Si", 0.375, 0.875, 0.1312], ["Si", 0.625, 0.125, 0.1312], ["Si", 0.875, 0.375, 0.1312], ["Si", 0.625, 0.625, 0.1312], ["Si", 0.875, 0.875, 0.1312], ["Si", 0.9938, 0.0027, 0.0861], ["Si", 0.2526, 0.2514, 0.0891], ["Si", 0.9963, 0.5013, 0.0881], ["Si", 0.2523, 0.7527, 0.0871], ["Si", 0.4995, 0.0004, 0.0869], ["Si", 0.7554, 0.2489, 0.0859], ["Si", 0.4947, 0.5044, 0.086], ["Si", 0.7515, 0.7537, 0.0879], ["Si", 0.1279, 0.3779, 0.0474], ["Si", 0.3757, 0.1301, 0.0449], ["Si", 0.125, 0.8785, 0.0456], ["Si", 0.3778, 0.6393, 0.039], ["Si", 0.6271, 0.3786, 0.0459], ["Si", 0.8807, 0.1295, 0.0369], ["Si", 0.6364, 0.885, 0.0434], ["Si", 0.8762, 0.6311, 0.0441], ["Si", 0.0402, 0.2371, 0.9981], ["Si", 0.2305, 0.0229, 0.003], ["Si", 0.0222, 0.7357, 0.001], ["Si", 0.2238, 0.525, 0.0033], ["Si", 0.5259, 0.2331, 0.0031], ["Si", 0.7309, 0.0244, 0.9927], ["Si", 0.5374, 0.747, 0.9978], ["Si", 0.7285, 0.5262, 0.0035], ["O", 0.1962, 0.9509, 0.5392], ["Al", 0.7446, 0.7467, 0.8283], ["Al", 0.0016, 0.5779, 0.6478], ["O", 0.3382, 0.8115, 0.8901], ["Al", 0.6828, 0.9767, 0.6468], ["Al", 0.3481, 0.2417, 0.6996], ["Al", 0.092, 0.7589, 0.7284], ["N", 0.3456, 0.8689, 0.6575], ["N", 0.3608, 0.0905, 0.7306], ["O", 0.5866, 0.5176, 0.4788], ["Al", 0.9883, 0.7735, 0.8326], ["N", 0.9921, 0.4585, 0.6918], ["O", 0.0773, 0.482, 0.6073], ["O", 0.0127, 0.2842, 0.53], ["Hf", 0.3409, 0.3763, 0.8603], ["Al", 0.984, 0.4911, 0.7508], ["O", 0.7821, 0.2729, 0.4835], ["N", 0.6955, 0.6308, 0.5695], ["N", 0.1257, 0.5963, 0.75], ["O", 0.3551, 0.7058, 0.8113], ["Al", 0.667, 0.8354, 0.7265], ["O", 0.9771, 0.8104, 0.9586], ["Al", 0.8655, 0.6132, 0.5652], ["O", 0.9646, 0.8568, 0.7039], ["Al", 0.4054, 0.912, 0.9307], ["Al", 0.3678, 0.9839, 0.5311], ["Hf", 0.6459, 0.9059, 0.8963], ["Al", 0.2067, 0.3222, 0.7812], ["O", 0.6947, 0.7408, 0.4855], ["O", 0.2473, 0.2295, 0.4979], ["O", 0.6172, 0.1226, 0.4556], ["O", 0.8886, 0.6443, 0.8289], ["N", 0.8698, 0.0795, 0.7699], ["O", 0.7169, 0.6911, 0.7094], ["Al", 0.2777, 0.0949, 0.7841], ["O", 0.0215, 0.823, 0.7799], ["Hf", 0.0915, 0.1087, 0.5252], ["O", 0.2838, 0.747, 0.494], ["O", 0.9792, 0.7125, 0.5475], ["O", 0.872, 0.6433, 0.6269], ["O", 0.7154, 0.4689, 0.8629], ["O", 0.4716, 0.2547, 0.8786], ["Al", 0.8595, 0.4739, 0.8326], ["O", 0.7397, 0.0557, 0.8601], ["Al", 0.692, 0.5777, 0.751], ["N", 0.9691, 0.2442, 0.629], ["Hf", 0.9537, 0.9181, 0.9087], ["N", 0.4357, 0.8645, 0.5622], ["Al", 0.2835, 0.5984, 0.774], ["O", 0.5134, 0.5568, 0.6353], ["O", 0.5946, 0.4873, 0.7182], ["Al", 0.4803, 0.4831, 0.5797], ["O", 0.2878, 0.4597, 0.8021], ["N", 0.6216, 0.1262, 0.9792], ["Al", 0.7903, 0.4111, 0.9107], ["O", 0.607, 0.8838, 0.8282], ["O", 0.1246, 0.1487, 0.7774], ["Al", 0.4396, 0.5062, 0.684], ["Al", 0.8744, 0.1219, 0.6003], ["Al", 0.0001, 0.3551, 0.5815], ["O", 0.1212, 0.6231, 0.4527], ["O", 0.1838, 0.311, 0.8917], ["N", 0.0874, 0.848, 0.8702], ["O", 0.0414, 0.3624, 0.7801], ["N", 0.4992, 0.0261, 0.9], ["Al", 0.3594, 0.7272, 0.544], ["Hf", 0.1042, 0.4599, 0.9194], ["O", 0.2414, 0.0667, 0.8918], ["O", 0.1001, 0.0354, 0.6667], ["Al", 0.9866, 0.9259, 0.6522], ["O", 0.7876, 0.4768, 0.9596], ["O", 0.8425, 0.9944, 0.6364], ["Al", 0.9163, 0.9222, 0.7543], ["O", 0.2465, 0.3522, 0.725], ["Al", 0.5601, 0.1758, 0.582], ["Al", 0.6379, 0.3607, 0.6866], ["Al", 0.2323, 0.5254, 0.6017], ["O", 0.1071, 0.6156, 0.9824], ["Al", 0.5683, 0.195, 0.9232], ["Al", 0.2328, 0.9196, 0.8642], ["Al", 0.3306, 0.6604, 0.8679], ["O", 0.8814, 0.2729, 0.8319], ["O", 0.977, 0.1066, 0.8982], ["N", 0.5017, 0.8484, 0.7449], ["Al", 0.2592, 0.0055, 0.6865], ["O", 0.4175, 0.1382, 0.5544], ["N", 0.1358, 0.1247, 0.976], ["Al", 0.472, 0.8968, 0.6156], ["O", 0.3262, 0.9829, 0.822], ["Al", 0.7149, 0.0054, 0.8069], ["Al", 0.2147, 0.7742, 0.6334], ["Al", 0.6158, 0.6338, 0.5165], ["Al", 0.1296, 0.1671, 0.6321], ["O", 0.7702, 0.8595, 0.7741], ["Al", 0.9749, 0.2066, 0.7899], ["O", 0.2843, 0.4945, 0.6578], ["O", 0.2246, 0.8563, 0.7268], ["N", 0.8583, 0.4352, 0.5627], ["O", 0.7631, 0.2645, 0.7058], ["O", 0.209, 0.5594, 0.8785], ["Al", 0.7422, 0.1247, 0.7344], ["N", 0.6234, 0.6464, 0.8005], ["N", 0.5609, 0.3425, 0.5805], ["Hf", 0.6816, 0.6518, 0.6317], ["O", 0.4818, 0.2954, 0.9583], ["O", 0.8721, 0.8797, 0.4533], ["O", 0.0168, 0.3146, 0.9528], ["O", 0.3883, 0.3802, 0.4591], ["N", 0.6663, 0.9988, 0.704], ["Al", 0.3869, 0.1148, 0.8618], ["O", 0.7343, 0.19, 0.588], ["O", 0.4495, 0.5442, 0.8712], ["O", 0.528, 0.8195, 0.9501], ["Al", 0.3718, 0.7919, 0.7117], ["O", 0.0797, 0.8517, 0.6147], ["O", 0.2749, 0.1653, 0.658], ["Al", 0.5052, 0.7759, 0.7981], ["N", 0.2365, 0.6867, 0.584], ["O", 0.8295, 0.4928, 0.7714], ["O", 0.7444, 0.4108, 0.6455], ["N", 0.3178, 0.2314, 0.8173], ["O", 0.1203, 0.676, 0.6705], ["O", 0.6278, 0.6306, 0.9891], ["O", 0.4765, 0.3296, 0.6829], ["O", 0.7717, 0.9575, 0.9438], ["O", 0.2527, 0.4543, 0.9589], ["Al", 0.8869, 0.3679, 0.5074], ["O", 0.3017, 0.9322, 0.9703], ["Al", 0.1067, 0.8011, 0.5588], ["Al", 0.3117, 0.2647, 0.5509], ["O", 0.3731, 0.6243, 0.7233], ["Al", 0.129, 0.1679, 0.9175], ["O", 0.6166, 0.1017, 0.7748], ["O", 0.8485, 0.8515, 0.8589], ["O", 0.9712, 0.0482, 0.5662], ["O", 0.4223, 0.9882, 0.479], ["O", 0.1812, 0.2079, 0.5801], ["Al", 0.8368, 0.177, 0.8754], ["Al", 0.8853, 0.3387, 0.6692], ["O", 0.4667, 0.6067, 0.5431], ["O", 0.9364, 0.4543, 0.8856], ["O", 0.3235, 0.4189, 0.5728], ["O", 0.0346, 0.058, 0.4698], ["Al", 0.7235, 0.3627, 0.5875], ["O", 0.5576, 0.0464, 0.6194], ["O", 0.6602, 0.7167, 0.8808], ["Al", 0.6009, 0.5801, 0.8566], ["Al", 0.5147, 0.0201, 0.7381], ["Al", 0.1715, 0.4906, 0.7001], ["O", 0.9367, 0.4881, 0.4776], ["O", 0.735, 0.2575, 0.9097], ["O", 0.6167, 0.8271, 0.6383]]}, "structure_after_r2scan": {"lattice_angstrom": [[10.88, 0.0, 0.0], [0.0, 10.88, 0.0], [0.0, 0.0, 31.096]], "sites_fractional": [["Si", 0.9711, 0.9709, 0.4301], ["Si", 0.2813, 0.2756, 0.4446], ["Si", 0.0125, 0.5283, 0.4346], ["Si", 0.2352, 0.7162, 0.4432], ["Si", 0.5075, 0.0252, 0.4368], ["Si", 0.7238, 0.2172, 0.4374], ["Si", 0.4972, 0.4698, 0.4378], ["Si", 0.7613, 0.7761, 0.4391], ["Si", 0.1252, 0.3729, 0.3992], ["Si", 0.3704, 0.1331, 0.3945], ["Si", 0.1315, 0.8652, 0.3967], ["Si", 0.3804, 0.6179, 0.3979], ["Si", 0.627, 0.3637, 0.3924], ["Si", 0.8669, 0.1193, 0.3913], ["Si", 0.6172, 0.8777, 0.3956], ["Si", 0.8682, 0.6326, 0.3936], ["Si", 0.0008, 0.2494, 0.3518], ["Si", 0.248, 0.9992, 0.3518], ["Si", 0.001, 0.7502, 0.3498], ["Si", 0.2506, 0.4971, 0.3521], ["Si", 0.4976, 0.2487, 0.3485], ["Si", 0.7427, 0.9955, 0.3486], ["Si", 0.4976, 0.7476, 0.3516], ["Si", 0.7493, 0.4989, 0.3506], ["Si", 0.125, 0.125, 0.3061], ["Si", 0.375, 0.375, 0.3061], ["Si", 0.125, 0.625, 0.3061], ["Si", 0.375, 0.875, 0.3061], ["Si", 0.625, 0.125, 0.3061], ["Si", 0.875, 0.375, 0.3061], ["Si", 0.625, 0.625, 0.3061], ["Si", 0.875, 0.875, 0.3061], ["Si", 0.0, 0.0, 0.2624], ["Si", 0.25, 0.25, 0.2624], ["Si", 0.0, 0.5, 0.2624], ["Si", 0.25, 0.75, 0.2624], ["Si", 0.5, 0.0, 0.2624], ["Si", 0.75, 0.25, 0.2624], ["Si", 0.5, 0.5, 0.2624], ["Si", 0.75, 0.75, 0.2624], ["Si", 0.125, 0.375, 0.2187], ["Si", 0.375, 0.125, 0.2187], ["Si", 0.125, 0.875, 0.2187], ["Si", 0.375, 0.625, 0.2187], ["Si", 0.625, 0.375, 0.2187], ["Si", 0.875, 0.125, 0.2187], ["Si", 0.625, 0.875, 0.2187], ["Si", 0.875, 0.625, 0.2187], ["Si", 0.0, 0.25, 0.1749], ["Si", 0.25, 0.0, 0.1749], ["Si", 0.0, 0.75, 0.1749], ["Si", 0.25, 0.5, 0.1749], ["Si", 0.5, 0.25, 0.1749], ["Si", 0.75, 0.0, 0.1749], ["Si", 0.5, 0.75, 0.1749], ["Si", 0.75, 0.5, 0.1749], ["Si", 0.125, 0.125, 0.1312], ["Si", 0.375, 0.375, 0.1312], ["Si", 0.125, 0.625, 0.1312], ["Si", 0.375, 0.875, 0.1312], ["Si", 0.625, 0.125, 0.1312], ["Si", 0.875, 0.375, 0.1312], ["Si", 0.625, 0.625, 0.1312], ["Si", 0.875, 0.875, 0.1312], ["Si", 0.9951, 0.0009, 0.0856], ["Si", 0.2539, 0.2493, 0.0884], ["Si", 0.9976, 0.4992, 0.0877], ["Si", 0.253, 0.7513, 0.0867], ["Si", 0.4997, 0.9998, 0.0864], ["Si", 0.7551, 0.2483, 0.0855], ["Si", 0.4964, 0.5026, 0.0856], ["Si", 0.7523, 0.7522, 0.0875], ["Si", 0.1278, 0.3743, 0.0461], ["Si", 0.3753, 0.1272, 0.0429], ["Si", 0.1247, 0.8747, 0.0445], ["Si", 0.3781, 0.6365, 0.038], ["Si", 0.6262, 0.3753, 0.0444], ["Si", 0.8798, 0.1272, 0.0358], ["Si", 0.6359, 0.8823, 0.0424], ["Si", 0.8755, 0.627, 0.0434], ["Si", 0.0401, 0.2322, 0.9969], ["Si", 0.2301, 0.0174, 0.0015], ["Si", 0.0216, 0.7298, 0.0004], ["Si", 0.2251, 0.5204, 0.0024], ["Si", 0.5257, 0.2302, 0.0011], ["Si", 0.7294, 0.021, 0.9918], ["Si", 0.5395, 0.7418, 0.9973], ["Si", 0.729, 0.5222, 0.0022], ["O", 0.2004, 0.9441, 0.5379], ["Al", 0.744, 0.7378, 0.828], ["Al", 0.0055, 0.5664, 0.6452], ["O", 0.3383, 0.8042, 0.8881], ["Al", 0.6851, 0.965, 0.6448], ["Al", 0.3484, 0.2322, 0.697], ["Al", 0.0926, 0.7507, 0.7283], ["N", 0.3495, 0.8591, 0.6556], ["N", 0.362, 0.0808, 0.7282], ["O", 0.5871, 0.512, 0.4763], ["Al", 0.9865, 0.7658, 0.8323], ["N", 0.9947, 0.45, 0.6895], ["O", 0.0827, 0.4719, 0.6047], ["O", 0.012, 0.2721, 0.5265], ["Hf", 0.3389, 0.3684, 0.8587], ["Al", 0.9856, 0.4823, 0.7486], ["O", 0.781, 0.2706, 0.4816], ["N", 0.7009, 0.6169, 0.5669], ["N", 0.1261, 0.5886, 0.7479], ["O", 0.3548, 0.6968, 0.8093], ["Al", 0.6687, 0.8255, 0.7254], ["O", 0.9764, 0.802, 0.9569], ["Al", 0.8722, 0.6015, 0.5625], ["O", 0.9672, 0.8461, 0.7023], ["Al", 0.4054, 0.9048, 0.9295], ["Al", 0.3709, 0.9757, 0.5292], ["Hf", 0.6448, 0.8983, 0.8957], ["Al", 0.2082, 0.3127, 0.7787], ["O", 0.6977, 0.7345, 0.4838], ["O", 0.249, 0.2225, 0.4961], ["O", 0.6172, 0.1194, 0.4534], ["O", 0.8874, 0.6365, 0.827], ["N", 0.8725, 0.0721, 0.7668], ["O", 0.7189, 0.682, 0.708], ["Al", 0.2786, 0.0866, 0.7825], ["O", 0.021, 0.8134, 0.7789], ["Hf", 0.096, 0.1014, 0.5228], ["O", 0.285, 0.7418, 0.4921], ["O", 0.9847, 0.7035, 0.5456], ["O", 0.8763, 0.6337, 0.6247], ["O", 0.7154, 0.4609, 0.8605], ["O", 0.4695, 0.2469, 0.8766], ["Al", 0.8601, 0.4649, 0.8312], ["O", 0.7415, 0.0489, 0.8576], ["Al", 0.6926, 0.5682, 0.7496], ["N", 0.9706, 0.2349, 0.6277], ["Hf", 0.9529, 0.9131, 0.9086], ["N", 0.4399, 0.8558, 0.5598], ["Al", 0.2828, 0.5892, 0.7729], ["O", 0.5174, 0.547, 0.6331], ["O", 0.5964, 0.4778, 0.7158], ["Al", 0.4867, 0.4748, 0.5772], ["O", 0.2868, 0.4499, 0.7996], ["N", 0.6199, 0.1213, 0.9768], ["Al", 0.7909, 0.4051, 0.9094], ["O", 0.6063, 0.8759, 0.8264], ["O", 0.1264, 0.1416, 0.7741], ["Al", 0.4421, 0.4963, 0.682], ["Al", 0.878, 0.1112, 0.5992], ["Al", 0.011, 0.3404, 0.5789], ["O", 0.1211, 0.621, 0.4511], ["O", 0.184, 0.3064, 0.8902], ["N", 0.0852, 0.8438, 0.8689], ["O", 0.0433, 0.353, 0.7769], ["N", 0.4984, 0.0182, 0.8976], ["Al", 0.3632, 0.7189, 0.5412], ["Hf", 0.1041, 0.4558, 0.9195], ["O", 0.2395, 0.0634, 0.8892], ["O", 0.102, 0.0247, 0.6645], ["Al", 0.9892, 0.9145, 0.6503], ["O", 0.7879, 0.4718, 0.958], ["O", 0.8447, 0.9821, 0.6345], ["Al", 0.9181, 0.9139, 0.753], ["O", 0.2485, 0.3445, 0.7222], ["Al", 0.5633, 0.1674, 0.5801], ["Al", 0.639, 0.3517, 0.6838], ["Al", 0.2372, 0.5164, 0.5993], ["O", 0.1071, 0.6099, 0.9808], ["Al", 0.5684, 0.1901, 0.9218], ["Al", 0.2315, 0.9144, 0.8635], ["Al", 0.3289, 0.6525, 0.8668], ["O", 0.8824, 0.2658, 0.829], ["O", 0.977, 0.101, 0.8954], ["N", 0.5028, 0.8387, 0.743], ["Al", 0.2606, 0.9955, 0.6847], ["O", 0.4171, 0.1316, 0.5538], ["N", 0.1341, 0.1188, 0.9743], ["Al", 0.4755, 0.887, 0.6132], ["O", 0.3251, 0.9744, 0.8202], ["Al", 0.7141, 0.9962, 0.8057], ["Al", 0.2188, 0.763, 0.6319], ["Al", 0.6197, 0.626, 0.5139], ["Al", 0.1294, 0.1575, 0.63], ["O", 0.7708, 0.8532, 0.7725], ["Al", 0.976, 0.1987, 0.7874], ["O", 0.2888, 0.4855, 0.6552], ["O", 0.225, 0.8469, 0.7241], ["N", 0.8665, 0.4245, 0.5614], ["O", 0.7621, 0.253, 0.7027], ["O", 0.2075, 0.551, 0.8758], ["Al", 0.7427, 0.1141, 0.7323], ["N", 0.6233, 0.6385, 0.7986], ["N", 0.5678, 0.334, 0.5781], ["Hf", 0.6869, 0.6393, 0.6289], ["O", 0.4834, 0.2929, 0.9558], ["O", 0.8715, 0.8749, 0.4511], ["O", 0.0175, 0.307, 0.9501], ["O", 0.3879, 0.3769, 0.4577], ["N", 0.6666, 0.9876, 0.7018], ["Al", 0.3853, 0.1078, 0.8604], ["O", 0.7386, 0.1787, 0.5856], ["O", 0.4478, 0.5362, 0.8686], ["O", 0.5289, 0.8143, 0.9488], ["Al", 0.3726, 0.7824, 0.7102], ["O", 0.0837, 0.8395, 0.6133], ["O", 0.2762, 0.1541, 0.6553], ["Al", 0.5052, 0.7677, 0.7969], ["N", 0.2409, 0.6781, 0.5817], ["O", 0.8306, 0.4836, 0.7691], ["O", 0.7477, 0.4026, 0.6434], ["N", 0.3187, 0.2237, 0.8148], ["O", 0.1257, 0.6617, 0.6681], ["O", 0.6295, 0.6268, 0.986], ["O", 0.4781, 0.3194, 0.6807], ["O", 0.7709, 0.9532, 0.942], ["O", 0.2534, 0.4509, 0.9572], ["Al", 0.8893, 0.3613, 0.5052], ["O", 0.2977, 0.9284, 0.967], ["Al", 0.1123, 0.792, 0.557], ["Al", 0.3132, 0.2595, 0.5489], ["O", 0.3725, 0.6138, 0.7211], ["Al", 0.1267, 0.1649, 0.9164], ["O", 0.6181, 0.0922, 0.7722], ["O", 0.8469, 0.8428, 0.8582], ["O", 0.9856, 0.0414, 0.5681], ["O", 0.4245, 0.9838, 0.4773], ["O", 0.1782, 0.2162, 0.5792], ["Al", 0.8374, 0.171, 0.8732], ["Al", 0.8877, 0.3299, 0.6677], ["O", 0.4719, 0.6, 0.5414], ["O", 0.9362, 0.4475, 0.8836], ["O", 0.3298, 0.4132, 0.5699], ["O", 0.0299, 0.0488, 0.4699], ["Al", 0.7306, 0.3521, 0.5851], ["O", 0.5618, 0.0364, 0.6169], ["O", 0.6564, 0.7086, 0.879], ["Al", 0.6, 0.571, 0.8553], ["Al", 0.5156, 0.0102, 0.7362], ["Al", 0.1754, 0.4875, 0.6978], ["O", 0.9396, 0.4848, 0.4771], ["O", 0.7347, 0.2519, 0.9067], ["O", 0.6207, 0.8153, 0.635]]}, "definitions": "The barrier for holes is the channel's valence edge less the insulator's, and that for electrons is the insulator's conduction edge less the channel's. By our own rule, the glass's valence edge passes over one filled level for every 20 anions, which in oxides usually puts it 0.2 to 0.7 eV under the highest, and with nitrogen can put it further. Its conduction edge passes over up to as many empty levels that are spread over fewer than ten atoms.", "run_times": ["r²SCAN and HSE06 on the channel's crystal in our DFT code (8 atoms): 26 s on 16 vCPUs (Intel Xeon).", "melt, quench and vibrations of the glass with PET-MAD, 6 runs (123 atoms): 1,410 to 1,506 s each on 4 vCPUs (Intel Xeon).", "r²SCAN relaxation of the glass in our DFT code, 6 runs (123 atoms): 145 to 904 s each on 16 vCPUs (AMD EPYC, Intel Xeon).", "levels of the glass in our DFT code, once with HSE06 and twice with dielectric-dependent PBE0, 6 runs (123 atoms): 229 to 490 s each on 16 vCPUs (AMD EPYC, Intel Xeon).", "melt and quench of the insulator on the channel with PET-MAD, 10 runs (240 atoms): 1,121 to 1,527 s each on 16 vCPUs (AMD EPYC).", "r²SCAN relaxation of the stack in our DFT code, 10 runs (240 atoms): 83 to 247 s each on 16 vCPUs (AMD EPYC, Intel Xeon)."]}